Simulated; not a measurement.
{"formula": "LaAuGe", "space_group": "P6_3mc", "property": "surface energy and work function", "of": {"face": "(1 0 -1 0)", "termination": "half a plane of La, with AuGe at 1.30 Å beneath it as cut"}, "method": {"name": "r²SCAN on a slab", "program": "dft", "known_error": "In our r²SCAN tests, work functions were 0.2 eV too low on average and up to 0.7 (37 faces of 16 crystals), and five elements' mean surface energies within 21% of measurement; compounds' are untested."}, "notes": ["The surface stress is rough: in our test on one face of a metal, it went from 0.8 to 1.9 N/m with the mesh and the thickness.", "The cut leaves half of one plane on each side, and a face that ends in a whole plane can have very different values.", "The cut breaks 16.2 La–Au (3.25 to 3.37 Å), 16.2 La–Ge (3.21 to 3.42 Å) and 5.4 Au–Ge (2.60 Å) bonds per nm², for the two new faces together.", "The slab is bare and stoichiometric. A learned potential (PET-OMat) chose its cut and starting positions, from which r²SCAN relaxed it. A reconstruction may have been missed, and no other thickness was tried.", "The values leave out spin–orbit coupling."], "values": {"surface_energy_J_per_m2": 1.32, "work_function_eV": 1.86, "tensile_surface_stress_averaged_over_directions_N_per_m": -0.6, "outer_atoms_move_out_from_slab_middle_A": {"La": -0.25}}, "structure": {"cell": {"a": 4.484, "c": 8.246}, "sites": [["La", "2a", 0, 0, 0], ["Au", "2b", "1/3", "2/3", 0.2392], ["Ge", "2b", "1/3", "2/3", 0.7705]], "relaxed_in": "r²SCAN", "starting_structure": "a measured one from the Crystallography Open Database", "slab": {"atoms": 24, "thickness_A": 15.5, "surface_cell": {"a": 4.48, "b": 8.25, "gamma": 90.0}}}, "ground_state": {"method": "r²SCAN", "program": "dft", "energy_above_hull_meV_per_atom": 0, "magnetic_order": "none"}, "notes_on_the_results": {"notes": ["Another cut of this face gives 1.25 J/m²."]}, "run_times": {"this_property": ["The learned potential PET-OMat, first guess at the structure, which DFT may not use (6 atoms): 7 s on 4 vCPUs (Intel Xeon).", "The learned potential PET-OMat, screening and relaxations of candidate slabs, 3 runs (at most 112 atoms): from 24 s (1 face) to 4.3 min (13 faces) on 16 vCPUs (AMD EPYC), summing to 5.7 min.", "r²SCAN relaxation in a fixed cell (30 atoms, 36 k-points, cell with vacuum, 8 steps): 7 s on one H100 GPU.", "r²SCAN relaxation in a fixed cell, 5 runs (cell with vacuum): from 22 s (12 atoms, 81 k-points, 4 steps) to 9.6 min (60 atoms, 20 k-points, 10 steps) on 16 vCPUs, summing to 14 min.", "r²SCAN single point, 5 runs: from 39 s (6 atoms, 1,352 k-points) to 7.8 min (30 atoms, 65 k-points, cell with vacuum) on 4 vCPUs (Intel Xeon), summing to 15 min.", "r²SCAN single point, 5 runs: from 54 s (12 atoms, 728 k-points) to 2.9 min (60 atoms, 35 k-points, cell with vacuum) on 16 vCPUs, summing to 7.8 min.", "r²SCAN single point (12 atoms, 805 k-points): 6 s on one H100 GPU.", "Together these used 8.5 vCPU-hours and 14 s of an H100.", "These runs were for 6 cuts of its faces together."]}}